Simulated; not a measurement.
{"formula": "C26H30Cu2N4O10", "space_group": "P-1", "property": "altermagnetism and spin splitting", "method": {"name": "r²SCAN+rVV10", "program": "dft", "known_error": "Its classing of a given order agreed with a second analysis for all 137 antiferromagnets in our tests, so it is as sure as the calculated order and structure."}, "notes": ["These values belong to the calculated collinear order, which may well not be the real one, and another order would have others.", "The remaining notes are on the crystal's structure and ground state.", "r²SCAN binds monovalent Cu in oxides too weakly against divalent Cu and the metal, by about 0.1 eV for each Cu atom in our test against measurement. So it makes Cu₂O unstable against CuO and Cu, though the real one is stable.", "Without a U, the gap in r²SCAN+rVV10 of a compound with moments on an open d shell can be several times too narrow.", "r²SCAN+rVV10 can choose the wrong magnetic order, or give one to a crystal that really has none."], "structure": {"cell": {"a": 8.358, "b": 8.44, "c": 10.898, "alpha": 69.17, "beta": 67.89, "gamma": 75.51}, "sites": [["N", "2i", 0.183, 0.3296, 0.0326], ["N", "2i", 0.2343, 0.9023, 0.1905], ["H", "2i", 0.0232, 0.6484, 0.0375], ["H", "2i", 0.0407, 0.9626, 0.1019], ["H", "2i", 0.0813, 0.6351, 0.8663], ["H", "2i", 0.1133, 0.5483, 0.3384], ["H", "2i", 0.1912, 0.4617, 0.5473], ["H", "2i", 0.2014, 0.2813, 0.1268], ["H", "2i", 0.2319, 0.8691, 0.8924], ["H", "2i", 0.3115, 0.4457, 0.2486], ["H", "2i", 0.358, 0.5631, 0.4079], ["H", "2i", 0.361, 0.1777, 0.5476], ["H", "2i", 0.3686, 0.615, 0.696], ["H", "2i", 0.4419, 0.7962, 0.691], ["H", "2i", 0.4434, 0.8319, 0.264], ["H", "2i", 0.4677, 0.3141, 0.5685], ["H", "2i", 0.4607, 0.2568, 0.1229], ["Cu", "2i", 0.0727, 0.973, 0.3814], ["C", "2i", 0.0082, 0.4026, 0.0287], ["C", "2i", 0.1318, 0.2783, 0.4025], ["C", "2i", 0.1767, 0.9108, 0.0888], ["C", "2i", 0.2152, 0.4388, 0.3508], ["C", "2i", 0.2586, 0.8461, 0.5856], ["C", "2i", 0.2827, 0.857, 0.9738], ["C", "2i", 0.2953, 0.4472, 0.453], ["C", "2i", 0.3083, 0.3053, 0.917], ["C", "2i", 0.3995, 0.8362, 0.1812], ["C", "2i", 0.4143, 0.7377, 0.6275], ["C", "2i", 0.4259, 0.2928, 0.4931], ["C", "2i", 0.4543, 0.7866, 0.9657], ["C", "2i", 0.4857, 0.2263, 0.9275], ["O", "2i", 0.0382, 0.2365, 0.5272], ["O", "2i", 0.1346, 0.9052, 0.6756], ["O", "2i", 0.1629, 0.1943, 0.3176], ["O", "2i", 0.2598, 0.8662, 0.4649], ["O", "2i", 0.2814, 0.3466, 0.8052]], "relaxed_in": "r²SCAN+rVV10", "starting_structure": "a measured one from the Crystallography Open Database"}, "values": {"is_altermagnet": false, "largest_spin_moment_within_a_sphere_μB": 0.67}, "ground_state": {"method": "r²SCAN+rVV10", "program": "dft", "energy_above_hull_meV_per_atom": 170, "magnetic_order": "antiferromagnetic"}, "notes_on_the_results": {"notes": ["In the calculated order, spins are opposed in all of the Cu–Cu pairs at 2.56 Å. The real crystal's pattern can be another.", "It isn't an altermagnet, since an inversion takes one spin's atoms to the other's, which makes the two spins' bands the same at every k-point. None of the orders that were searched is one."]}}